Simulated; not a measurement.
{"formula": "NbRhIn", "space_group": "Immm", "property": "electric field gradients and quadrupole couplings", "method": {"name": "r²SCAN", "program": "dft", "known_error": "In our tests on 74 crystals, 83 quadrupole couplings of various elements lay typically 10% from the measured ones, and within 25% four times in five, though small ones can be far off."}, "notes": ["The gradients are for atoms at rest. Vzz is the tensor's principal value of largest size. A coupling is the size of eQVzz/h, for the isotope's tabulated quadrupole moment Q (Stone, IAEA, INDC(NDS)-0833, 2021).", "Spin–orbit coupling is left out, which can move the gradients at and beside In. In our tests it moved some heavy elements' by next to nothing, and Bi's in Bi₂Se₃ by over half."], "caution": "Some of these results are doubtful; see the notes after them.", "structure": {"cell": {"a": 4.493, "b": 5.397, "c": 8.482}, "sites": [["Nb", "4g", 0, 0.2624, 0], ["Rh", "4i", 0, 0, 0.3425], ["In", "4j", 0.5, 0, 0.1736]], "relaxed_in": "r²SCAN", "starting_structure": "a calculated one from the Alexandria database"}, "values": {"sites": {"Nb": {"Vzz_1e21_V_per_m2": -2.09, "asymmetry": 0.78, "isotope": "93Nb", "quadrupole_coupling_size_MHz": 16.2, "highest_NQR_line_MHz": 2.55}, "Rh": {"Vzz_1e21_V_per_m2": -3.58, "asymmetry": 0.99}, "In": {"Vzz_1e21_V_per_m2": -6.35, "asymmetry": 0.54, "Vzz_axis": "along a", "isotope": "115In", "quadrupole_coupling_size_MHz": 118, "highest_NQR_line_MHz": 19.3}}}, "ground_state": {"method": "r²SCAN", "program": "dft", "energy_above_hull_meV_per_atom": 58, "magnetic_order": "none"}, "notes_on_the_results": {"notes": ["By Löwdin's projections, In's p orbital along the axis of Vzz holds 0.83 electrons, and the two across it 0.75 each on average. These counts move charge from anions to cations, so they compare only between sites with like neighbours, and to about 0.03 electron. In our tests an imbalance of under 0.2 electron followed the gradient poorly.", "At Nb and Rh, a coarser mesh of k-points may change the gradient by up to a quarter, or by 0.04 × 10²¹ V/m² where it is small.", "Where the asymmetry is near 1, Vzz's sign and axis say little."]}, "run_times": {"this_property": ["r²SCAN single point with electric field gradients, 2 runs (6 atoms): 9 s (1,944 k-points) and 25 s (3,888 k-points) on 16 vCPUs (Intel Xeon).", "r²SCAN single point (6 atoms, 864 k-points): 29 s on 4 vCPUs (Intel Xeon).", "Together these used 11 vCPU-minutes."]}}